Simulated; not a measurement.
{"formula": "MgAu2ZnGa", "space_group": "P3m1", "property": "optical response and colour of a metal", "method": {"name": "r²SCAN", "program": "dft", "known_error": "In our tests on 21 metals, its reflectance near 633 nm missed the measured one by 4 percentage points in the median, but by 19 to 28 in copper, TiN and AuAl₂, and in an earlier test by 38 in VN."}, "notes": ["The spectrum is that of independent particles, without local fields or spin–orbit coupling. The free electrons' damping isn't calculated, but taken as 0.1 eV. The transitions between bands are smeared by 0.1 eV, and their lifetimes, which would smooth peaks and dips, are left out.", "A reflectance is a flat surface's at normal incidence, and the colour is that of its mirror reflection in daylight. They and ε are means over polarisations. The film is free-standing and has that mean ε, and the sunlight is AM1.5G. The sphere is far smaller than the wavelength, and a value for a range is a mean over photon energy.", "r²SCAN puts the filled d bands of Au too high, so any transitions from them begin too low, in a true metal by some tenths of an eV.", "The lowest plasmon is taken as the first energy at which ε₁ rises through zero with an ε₂ under 2, or under 5 if that zero is sharp. The strongest peak of energy loss can lie far higher. Over 8 eV ε₁ often grazes zero, so the plasmon can be many eV wide, and another zero could have counted. Its energy hasn't been tested against measurement."], "structure": {"cell": {"a": 4.493, "c": 5.201}, "sites": [["Mg", "1a", 0, 0, 0], ["Au", "1b", "1/3", "2/3", 0.1688], ["Au", "1c", "2/3", "1/3", 0.8339], ["Zn", "1b", "1/3", "2/3", 0.6564], ["Ga", "1c", "2/3", "1/3", 0.3504]], "relaxed_in": "r²SCAN", "starting_structure": "a calculated one from the Alexandria database"}, "values": {"unscreened_plasma_energy_of_free_electrons_eV": 6.24, "polarisation_of_plasmon_and_onset": "none, as they are those of the mean ε", "lowest_plasmon_eV": 10.91, "interband_onset_eV": null, "reflectance_percent": {"450 nm": 61, "550 nm": 54, "633 nm": 56, "650 nm": 56}, "permittivity_at_633_nm": {"ε1": -3.1, "ε2": 26}, "interband_ε2": {"0.5 eV": 7.5, "0.75 eV": 13, "1 eV": 11, "1.25 eV": 16, "1.5 eV": 23, "2 eV": 25, "3 eV": 18, "5 eV": 3.6}, "plasmonic_quality_−ε1/ε2_at_633_nm": 0.12, "colour_CIELAB": {"L*": 79, "a*": 3, "b*": -5, "C*": 5}, "sunlight_absorbed_by_an_opaque_piece_percent": 38, "daylight_through_a_10_nm_film_percent": 20, "width_of_hyperbolic_range_eV": 0.0, "absorption_of_a_small_sphere_in_water_um2_per_um3": {"400 to 700 nm": 11, "700 to 1350 nm": 6.8}, "mean_interband_ε2_from_800_to_2500_nm": 14}, "ground_state": {"method": "r²SCAN", "program": "dft", "energy_above_hull_meV_per_atom": 7, "magnetic_order": "none"}, "notes_on_the_results": {"notes": ["The free electrons' plasma energy is 6.24 eV (6.2 across c and 6.3 along c). The mean ε₁ first rises through zero at 1.26 eV, but with an ε₂ of 18 that is too damped to count as a plasmon. The lowest zero that is sharp, or has little loss, is the plasmon at 10.91 eV.", "Up to 8 eV, the mean ε₂ of the transitions between bands has a local peak of 30 at 1.7 eV. It is already over 1 at 0.3 eV, the lowest energy that is looked at, so no onset is given. A clear window, in which it stays under 1 just above the plasmon, is looked for only where the plasmon lies under 5 eV.", "At 633 nm, by axis, ε is 1.5 + 16i across c and −12 + 45i along c. Depending on the polarisation, it reflects 48% across c and 70% along c, a contrast of 22 points.", "Between 0.5 and 5 eV, a small sphere of it in water absorbs with its most prominent peak at 1.20 eV, where its cross-section for each volume is 11 μm² per μm³ and ε is −4.7 + 8.8i for the polarisation that absorbs most. By 5 eV that cross-section has risen further, to 146. The sphere's plasmon needs ε₁ near −3.5 and a small ε₂.", "From 1.73 eV to 2.81 eV, ε₁ is negative for one polarisation and positive for another, and that is the widest of several such stretches. But to count as hyperbolic it has to be larger in size than ε₂ in both, and no such range is 0.05 eV wide. Within that stretch it comes nearest at 2.40 eV, where ε is 6.3 + 16i across c and −23 + 23i along c."]}, "run_times": {"this_property": ["r²SCAN single point with independent-particle optics (5 atoms, 900 k-points, 66 bands, k·p interpolation between the k-points): 54 s on 4 vCPUs (AMD EPYC)."]}}